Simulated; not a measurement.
{"formula": "CaAtCl", "space_group": "C2/m", "property": "refractive index and optical absorption", "method": {"name": "r²SCAN+rVV10 by independent particles, moved to HSE06's gap, without excitons, local fields, phonons or spin–orbit coupling", "program": "dft", "known_error": "In our tests on 54 crystals with direct gaps over 1.2 eV, it missed the refractive index measured below the gap by 3% on average, while Abbe numbers were about a quarter too high, and absorption near the edge was often only half the measured."}, "notes": ["Local fields would lower the index and the absorption most for light polarised perpendicular to its layers. In our tests on four layered semiconductors, that index less the one within the layers was 0.2 to 0.6 too high, so a large birefringence may be half the real one, and a small one many times too small or of the wrong sign. If p, d or f levels of At form a band edge, spin–orbit coupling mixes them, which can brighten a weak or forbidden transition, though not one that parity forbids, and can shrink the spread between polarisations.", "The onsets rest on HSE06's gap, which is too narrow in such halides, and leave out excitons, which lower a real edge and so take back part of that error. In our tests on five, that gap lay from 1.5 eV under the measured edge of absorption to 0.3 above it.", "Coordinates of k are in the reciprocal axes of the conventional cell.", "The remaining notes are on the crystal's structure and ground state.", "Nearly all the compounds of At from which the hull is built are copies of like elements' compounds, so a missing competing phase is likelier than usual.", "Spin–orbit coupling, left out unless a result names it, is strong in At. In our r²SCAN tests it raised four astatides' formation energies by 0.2 eV per At atom, lowered KAtF₄'s by as much, and narrowed the astatides' gaps by up to 0.9 eV.", "The gap in r²SCAN+rVV10 is typically 20 to 30% too narrow, by our tests.", "With spin–orbit coupling a gap in r²SCAN+rVV10 is usually too narrow, so it needn't be nearer the real one than the gap without."], "caution": "Some of these results are doubtful; see the notes after them.", "values": {"refractive_index_at_long_wavelengths": 1.92, "electronic_permittivity": 3.67, "refractive_index_at_589_nm": 1.97, "refractive_index_at_589_nm_by_polarisation": {"at 25° from a": 1.96, "at 46° from c": 1.97, "along b": 1.99}, "birefringence_at_long_wavelengths": 0.025, "birefringence_at_589_nm": 0.031, "abbe_number": 23, "onset_of_direct_absorption_at_1_per_μm_eV": 4.61, "onset_above_band_gap_eV": 0.18, "onset_of_direct_absorption_at_10_per_μm_eV": 4.93, "direct_absorption_at_589_nm_per_μm": 0, "efficiency_of_an_ideal_solar_cell_0.5_μm_thick_by_direct_absorption_percent": 0.0}, "structure": {"cell": {"a": 14.161, "b": 4.359, "c": 7.372, "beta": 110.53}, "sites": [["Ca", "4i", 0.2473, 0, 0.2622], ["At", "4i", 0.1026, 0, 0.8156], ["Cl", "4i", 0.348, 0, 0.6538]], "relaxed_in": "r²SCAN+rVV10", "starting_structure": "a guess, made by putting other elements into another crystal's structure, with its cell estimated from like compounds, by learned potentials and a fit to DFT's volumes"}, "ground_state": {"method": "r²SCAN+rVV10", "program": "dft", "energy_above_hull_meV_per_atom": 24, "magnetic_order": "none"}, "notes_on_the_results": {"notes": ["Every transition is moved up by 0.42 eV, which makes the least direct gap 4.47 eV, as in HSE06. The band gap in HSE06 is 4.43 eV, and without phonons nothing is absorbed between the two.", "The transition across r²SCAN+rVV10's least direct gap, at the zone-boundary point k = (1, 0, 0), is forbidden or nearly so: its Kane energy 2|p|²/m is under 0.01 eV. The first transition at that point whose mean Kane energy is 1 eV or more lies 0.36 eV higher.", "Some polarisation reaches 1 per μm at 4.55 eV, and at 5.09 eV all of them do, a spread of 0.54 eV. The first polarisation lies along b and the last at 6° from c, 90° apart.", "Up to 11 eV, the mean ε₂, smoothed by 0.1 eV, has peaks of 5.1 at 6.4 eV and 5.9 at 7.4 eV.", "Spin–orbit coupling, which is left out, narrows the least direct gap by 0.76 eV, and may move the onsets by as much.", "The remaining notes are on the crystal's structure and ground state.", "The crystal's relaxation began in space group P-1 with 6 atoms in the primitive cell, and ended within 0.03 Å of the higher symmetry of space group C2/m."]}, "run_times": {"this_property": ["HSE06 single point with band energies (6 atoms, 45 k-points, bands at 7 k-points): 28 s on 16 vCPUs (Intel Xeon).", "r²SCAN+rVV10 single point with independent-particle optics, 2 runs (6 atoms, 96 k-points): 34 s (1 k-point for the optics, 28 empty bands) and 11 min (47 empty bands, k·p interpolation between the k-points) on 4 vCPUs (Intel Xeon).", "Together these used 53 vCPU-minutes."]}}